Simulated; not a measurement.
{"fragment": "Zn(Me-amd)", "formula": "ZnC4H9N2", "abbreviations": {"Me-amd": "N,N'-dimethylacetamidinate, C4H9N2"}, "face": "Ru(0001)", "about": "Part of a network of reactions for the thermal atomic layer deposition of Ru on itself. The slab was cut from the crystal at rev-vdW-DF2's lattice (a = 2.711, c = 4.276 Å), and is 6.4 Å thick, with its lowest 50% of atoms held. In rev-vdW-DF2's tests of this slab with Cl, CO and an adatom, a finer k-mesh than the energies' moved an energy of adsorption by up to 0.01 eV (0.5%), a wider cell (where the site was the same) by 0.01 eV (0.6%), and more held layers by 0.07 eV (3.3%), where the percentages are of those energies' mean size.", "method": "Plane-wave PAW DFT. rev-vdW-DF2 made the structures and vibrations, from starts that learned potentials proposed, and r²SCAN+rVV10, optB88-vdW and RPBE are single points on those structures. optB88-vdW is close kin to rev-vdW-DF2, so their agreement shows little, and RPBE has no dispersion, so it binds large fragments too weakly. A star marks what is adsorbed. Each fragment is alone in its cell on a clean face, where a film that grows is crowded and rough. Energies are electronic, with no zero-point energy unless they say so. The slab is Ru64, with its lowest 32 atoms held, in a cell of 1.02 nm² by 25 Å, with a dipole correction. Its k-mesh is 2×2 shifted for structures and 3×3 shifted for energies, which are extrapolated from a Gaussian smearing of 0.2 eV. Each energy had a search for lower electronic states. rev-vdW-DF2's also tested for a magnet, and the other methods have spin only where it found one. Free molecules and solids were relaxed in rev-vdW-DF2 too, in cells and meshes of their own, and each method has one cutoff for them and the slab. Atoms count as bonded within 1.22 times the sum of their covalent radii plus 0.1 Å, and hollows of different stacking aren't told apart. Wavenumbers are with the slab held still, so by the reduced mass the stretch of a bond to one of its atoms is too low, by up to about half where that atom is much the lighter.", "search": "The learned potential PET-MAD relaxed 112 starts, which were made by docking it at random sites. It then tried 96 changes to the lowest. Another learned potential relaxed 144 more starts. DFT relaxed 5 of the proposed structures.", "known_errors": ["Against 9 binding energies of H, O and small molecules on Ru, Rh and Ir, derived from measurements, the mean absolute error was 0.33 eV (29% of the mean size) in rev-vdW-DF2, 0.49 (43%) in r²SCAN+rVV10, 0.33 (29%) in optB88-vdW and 0.29 (25%) in RPBE. In rev-vdW-DF2, all of them were too strong. RPBE's error is mostly that of NH₃ and two alkanes, which it binds too weakly or not at all. In rev-vdW-DF2, 7 differences between them of over 0.2 eV (0.61 on average) were 25% off, and 100% had the right sign. So rev-vdW-DF2 missed our pass mark (0.2 eV and 25%, with differences under 50% off and 85% right in sign). Trends between faces are barely tested. No measured case had a halogen, a precursor or a large ligand, or was on Mo or a compound.", "In all 26 whole reactions that were checked against tabulated enthalpies (of metal halides, carbonyls and RuO₄), all four methods put the way from the gaseous precursor to the film too far uphill, by a mean 1.6 to 1.9 eV a molecule (47% to 57% of the mean size). Their spread doesn't show this error, and how it's shared among the steps is unknown.", "A random 75 early fragments were searched again, about three times as hard and from another seed. In rev-vdW-DF2 that found a state over 0.1 eV lower (3% of a mean formation energy) in 6 of them, by at most 0.8 eV. The larger ones among them had had about 50 to 65 starts on PET-MAD, where later ones have 112."], "first_starts_that_became_something_else_on_PET-MAD": {"Zn* + Me-amd*": 5}, "formation_energy_eV": {"reaction": "Zn(solid) + 4 CH4(g) + 2 NH3(g) → Zn(Me-amd)* + 6.5 H2(g)", "rev-vdW-DF2": 2.41, "r²SCAN+rVV10": 2.84, "optB88-vdW": 2.31, "RPBE": 4.82, "range": "2.51 eV, 81% of their mean size (0.53 eV without RPBE)", "signs": "agree"}, "in_rev-vdW-DF2": {"bonded": "Zn to 3 Ru; N to 1 Ru (×2)", "bonds_to_the_slab_Å": {"Zn1–Ru(s)": [2.52, 2.53, 2.84], "N6–Ru(s)": [2.1], "N12–Ru(s)": [2.19]}, "own_bonds_Å": {"C2–N6": 1.47, "N6–C7": 1.33, "C7–C8": 1.51, "Zn1–N12": 2.26, "C7–N12": 1.37, "N12–C13": 1.47}, "bader_charge_e": -0.12, "bader_charges_e": {"Zn1": 0.32, "C2": 0.31, "N6": -1.1, "C7": 0.97, "C8": 0.01, "N12": -1.09, "C13": 0.3}, "work_function_eV": {"clean": 5.3, "with_it": 3.76}, "d_band_centre_of_the_bonded_atoms_when_clean_eV": -1.46, "largest_move_of_a_slab_atom_Å": 0.09, "wavenumbers_cm-1": "47 62 91 94 106 124 150 174 207 221 234 245 255 311 372 438 516 527 607 798 945 997 1013 1069 1078 1092 1114 1122 1316 1351 1365 1390 1402 1415 1420 1426 1439 1456 1488 2870 2877 2929 2941 2946 2968 2971 3009 3077", "poses_and_their_eV_above_it_on_the_structures_mesh": [["Zn to 3 Ru; N to 1 Ru (×2)", 0.0], ["Zn to 3 Ru; N to 2 Ru; C to 1 Ru; N to 1 Ru", 0.11]], "structure_Å": "Zn1 0.00 0.00 2.04; C2 -3.76 2.23 2.90; H3 -3.31 2.36 3.90; H4 -3.58 3.17 2.34; H5 -4.85 2.11 2.99; N6 -3.15 1.13 2.15; C7 -2.87 0.01 2.81; C8 -3.42 -0.25 4.19; H9 -3.86 -1.25 4.22; H10 -2.64 -0.20 4.96; H11 -4.20 0.47 4.45; N12 -2.05 -0.93 2.24; C13 -1.91 -2.21 2.95; H14 -1.05 -2.75 2.51; H15 -2.80 -2.85 2.81; H16 -1.71 -2.08 4.02; Ru(s) -1.78 -1.01 0.07; Ru(s) 1.03 -1.05 0.00; Ru(s) -0.37 1.44 -0.01; Ru(s) -3.10 1.34 0.06"}, "doubts": ["Some of these results are doubtful; see the notes after them."], "notes_on_the_results": {"doubts": ["In DFT 2 of its 5 starts didn't stay whole, and the lowest of those became Zn* + Me-amd*, so this minimum may be a high and short-lived one, whose energy is no guide to how strongly the face binds it."]}, "run_times": ["a search for a fragment's poses with the learned potential PET-MAD (80 atoms): 839 s on 16 vCPUs (Intel Xeon).", "relaxations with a learned potential, and not DFT (80 atoms): 12 s on one shared H100.", "rev-vdW-DF2 relaxation of a slab, 6 runs (64 to 80 atoms): 29 to 722 s each on 16 vCPUs (AMD EPYC, Intel Xeon).", "rev-vdW-DF2 single point on a slab, with a search for lower electronic states, 3 runs (64 to 80 atoms): 18 to 416 s each on 16 vCPUs (AMD EPYC, Intel Xeon).", "r²SCAN+rVV10 single point on a slab, with a search for lower electronic states, 2 runs (64 to 80 atoms): 115 to 505 s each on 16 vCPUs (AMD EPYC, Intel Xeon).", "optB88-vdW single point on a slab, with a search for lower electronic states, 2 runs (64 to 80 atoms): 35 to 74 s each on 16 vCPUs (AMD EPYC, Intel Xeon).", "RPBE single point on a slab, with a search for lower electronic states, 2 runs (64 to 80 atoms): 31 to 67 s each on 16 vCPUs (AMD EPYC).", "rev-vdW-DF2 force constants of an adsorbate by finite differences in the DFT code, 3 runs (80 atoms): 637 to 1,010 s each on 16 vCPUs (AMD EPYC, Intel Xeon)."]}